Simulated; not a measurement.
{"material": "Mg(0001) on Ti-ended Ti₅Si₃(0001) (Mn₅Si₃ structure)", "family": "metal films on silicides and a germanide", "design": {"metal": "Mg(0001)", "substrate": "Ti5Si3(0001):Ti"}, "interface": "Mg(0001) on Ti-ended Ti₅Si₃(0001) (Mn₅Si₃ structure)", "metal_structure": "hcp", "model": "A clean film on a clean face, at 0 K. It is strained to a common cell with at least six of its atoms to a layer, and never to a smaller one or a multiple of that, even where the two lattices match, so it usually meets the face at many different sites. The work of adhesion is the work to part them, or twice the metal's surface energy if that is less. The contact angle follows from it by the Young–Dupré equation.", "method": "r²SCAN+rVV10 with PAW at 450 eV, in the DFT code. The learned potential PET-MAD searched for the face's reconstruction and the film's placing, and DFT relaxed the lowest that it found, with the ceramic's lower half held and the film's outer layers rigid. There is no dipole correction. Each material's crystal and surface energy, and an insulator's band edges, were calculated once beforehand, and aren't among this design's timed runs.", "check_against_measurements": {"summary": "No measurement of wetting was found for these crystals, so the values are unchecked. On insulating oxides and halides, the same method's changes were 0.73 J/m² off, against 0.84 for predicting none.", "properties": {}}, "warnings": ["This face's ending names its highest atoms, or an ionic crystal's highest cation, which needn't make up its whole outer plane."], "caution": "Some of these results are doubtful; see the notes after them.", "work_of_adhesion_J_per_m2": 1.33, "work_to_part_J_per_m2": 1.97, "work_to_part_before_sides_relax_J_per_m2": 2.82, "work_to_part_by_PET_MAD_J_per_m2": 1.8, "given_back_as_sides_relax_J_per_m2": {"film": 0.74, "ceramic": 0.1}, "contact_angle_degrees": 0, "metal_surface_energy_J_per_m2": 0.66, "ceramic_surface_energy_mean_of_both_faces_J_per_m2": 2.35, "first_layer_above_highest_ceramic_atom_angstrom": 1.41, "first_layer_to_nearest_ceramic_atom": {"Mg–Ti": {"least_angstrom": 2.92, "mean_angstrom": 3.01, "film_atoms": 16, "film_atoms_near_the_least": 16, "near_means_within_angstrom": 0.35}, "Mg–Si": {"least_angstrom": 2.63, "mean_angstrom": 3.14, "film_atoms": 16, "film_atoms_near_the_least": 9, "near_means_within_angstrom": 0.35}}, "in_the_top_angstrom_of_a_cell_of_the_bare_face": "2 Ti", "area_angstrom2": 143.5, "film_principal_strains": [0.0107, 0.0107], "angle_as_laid_between_film_shortest_in_plane_bond_and_face_shortest_repeat_degrees": 30.0, "k_mesh": [3, 3, 1], "crystals": ["Ti₅Si₃ is indexed in P63/mcm, with a = 7.432 Å, c = 5.100 Å, as DFT relaxed it. It started from the Crystallography Open Database's entry 1541130, which PET-MAD relaxed first."], "structure_relaxed_by_PET_MAD": {"cell_angstrom": [[0.0, -12.872, 0.0], [11.148, -6.436, 0.0], [0.0, 0.0, 29.53]], "elements": ["Ti", "Ti", "Ti", "Ti", "Ti", "Ti", "Ti", "Ti", "Ti", "Si", "Si", "Si", "Si", "Si", "Si", "Si", "Si", "Si", "Ti", "Ti", "Ti", "Ti", "Ti", "Ti", "Ti", "Ti", "Ti", "Ti", "Ti", "Ti", "Ti", "Ti", "Ti", "Si", "Si", "Si", "Si", "Si", "Si", "Si", "Si", "Si", "Ti", "Ti", "Ti", "Ti", "Ti", "Ti", "Ti", "Ti", "Ti", "Ti", "Ti", "Ti", "Ti", "Ti", "Ti", "Si", "Si", "Si", "Si", "Si", "Si", "Si", "Si", "Si", "Ti", "Ti", "Ti", "Ti", "Ti", "Ti", "Ti", "Ti", "Ti", "Ti", "Ti", "Ti", "Ti", "Ti", "Ti", "Si", "Si", "Si", "Si", "Si", "Si", "Si", "Si", "Si", "Ti", "Ti", "Ti", "Ti", "Ti", "Ti", "Mg", "Mg", "Mg", "Mg", "Mg", "Mg", "Mg", "Mg", "Mg", "Mg", "Mg", "Mg", "Mg", "Mg", "Mg", "Mg", "Mg", "Mg", "Mg", "Mg", "Mg", "Mg", "Mg", "Mg", "Mg", "Mg", "Mg", "Mg", "Mg", "Mg", "Mg", "Mg", "Mg", "Mg", "Mg", "Mg", "Mg", "Mg", "Mg", "Mg", "Mg", "Mg", "Mg", "Mg", "Mg", "Mg", "Mg", "Mg", "Mg", "Mg", "Mg", "Mg", "Mg", "Mg", "Mg", "Mg", "Mg", "Mg", "Mg", "Mg", "Mg", "Mg", "Mg", "Mg"], "positions_angstrom": [[1.872, -12.871, 5.673], [9.304, -12.871, 5.673], [5.588, -6.435, 5.673], [2.779, -8.059, 5.672], [10.211, -8.059, 5.672], [6.495, -14.495, 5.672], [6.495, -11.248, 5.672], [2.78, -4.812, 5.672], [10.211, -17.684, 5.672], [4.559, -12.871, 5.5], [0.844, -6.435, 5.5], [8.275, -6.435, 5.5], [1.438, -10.383, 5.5], [8.869, -10.383, 5.5], [5.153, -3.947, 5.5], [5.153, -8.924, 5.503], [1.437, -2.487, 5.503], [8.869, -15.36, 5.503], [3.716, -10.727, 6.614], [0.0, -4.291, 6.614], [7.432, -17.163, 6.614], [0.002, -8.58, 6.614], [7.434, -8.58, 6.614], [3.718, -15.016, 6.614], [5.597, -12.871, 8.087], [1.881, -6.435, 8.087], [9.313, -6.435, 8.087], [0.918, -11.282, 8.088], [8.35, -11.282, 8.088], [4.634, -4.845, 8.088], [4.635, -8.026, 8.089], [0.919, -1.59, 8.089], [8.351, -14.462, 8.089], [2.946, -12.872, 8.052], [10.378, -12.872, 8.052], [6.662, -6.436, 8.052], [2.244, -8.986, 8.053], [9.676, -8.986, 8.053], [5.96, -15.422, 8.053], [5.96, -10.321, 8.052], [2.244, -3.885, 8.052], [9.676, -16.757, 8.052], [-0.0, -8.581, 9.327], [7.432, -8.581, 9.327], [3.716, -2.145, 9.327], [3.716, -10.727, 9.327], [-0.0, -4.291, 9.327], [7.432, -4.291, 9.327], [1.863, -12.876, 10.633], [9.282, -12.874, 10.596], [5.575, -6.438, 10.626], [2.786, -8.05, 10.634], [10.227, -8.039, 10.598], [6.505, -14.482, 10.627], [6.501, -11.26, 10.633], [2.792, -4.837, 10.597], [10.219, -17.701, 10.627], [4.512, -12.867, 10.641], [0.789, -6.448, 10.617], [8.221, -6.435, 10.614], [1.467, -10.347, 10.641], [8.889, -10.332, 10.617], [5.182, -3.902, 10.615], [5.171, -8.972, 10.641], [1.474, -2.535, 10.619], [8.894, -15.411, 10.616], [3.716, -10.73, 11.99], [11.148, -10.731, 11.916], [7.432, -4.293, 11.964], [0.003, -8.598, 11.957], [7.417, -8.581, 11.956], [3.724, -15.01, 11.958], [5.595, -12.878, 13.148], [1.865, -6.452, 13.088], [9.308, -6.428, 13.066], [0.918, -11.283, 13.149], [8.35, -11.265, 13.086], [4.65, -4.851, 13.065], [4.637, -8.03, 13.148], [0.936, -1.603, 13.088], [8.34, -14.478, 13.068], [2.954, -12.876, 13.247], [10.37, -12.885, 13.139], [6.678, -6.43, 13.214], [2.238, -8.998, 13.246], [9.671, -8.98, 13.135], [5.958, -15.445, 13.216], [5.954, -10.315, 13.242], [2.252, -3.89, 13.138], [9.656, -16.751, 13.214], [11.108, -15.007, 14.599], [7.467, -8.564, 14.595], [3.717, -2.194, 14.601], [3.715, -10.733, 14.673], [-0.004, -4.295, 14.462], [7.43, -4.296, 14.663], [14.029, -27.2, 15.695], [11.68, -25.551, 16.567], [9.201, -23.097, 16.57], [16.57, -28.368, 16.724], [14.07, -24.308, 15.48], [12.559, -22.183, 16.572], [10.292, -20.727, 15.484], [16.632, -25.676, 15.648], [15.469, -19.469, 16.723], [12.819, -19.323, 15.696], [10.196, -17.828, 15.65], [17.763, -20.885, 15.656], [12.559, -29.412, 16.724], [9.135, -28.284, 17.029], [9.082, -25.788, 15.482], [17.752, -30.739, 15.683], [16.721, -26.247, 18.847], [13.929, -25.022, 18.641], [11.139, -23.618, 18.947], [8.06, -21.978, 18.967], [16.206, -23.02, 17.028], [14.102, -21.751, 18.965], [10.984, -20.496, 18.642], [8.105, -19.531, 17.029], [17.197, -20.69, 18.862], [13.62, -18.571, 18.881], [10.652, -17.458, 18.854], [7.436, -17.179, 18.905], [16.702, -30.426, 18.888], [14.281, -28.277, 18.881], [11.291, -27.108, 18.961], [8.53, -25.326, 18.633], [14.872, -26.845, 21.467], [12.085, -25.236, 21.467], [9.298, -23.627, 21.467], [17.659, -28.454, 21.467], [14.872, -23.627, 21.467], [12.085, -22.018, 21.467], [9.298, -20.409, 21.467], [17.659, -25.236, 21.467], [14.872, -20.409, 21.467], [12.085, -18.8, 21.467], [9.298, -17.191, 21.467], [17.659, -22.018, 21.467], [14.872, -30.064, 21.467], [12.085, -28.454, 21.467], [9.298, -26.845, 21.467], [17.659, -31.672, 21.467], [16.73, -26.846, 24.03], [13.943, -25.236, 24.03], [11.156, -23.627, 24.03], [8.369, -22.018, 24.03], [16.73, -23.627, 24.03], [13.943, -22.018, 24.03], [11.156, -20.409, 24.03], [8.369, -18.8, 24.03], [16.73, -20.409, 24.03], [13.943, -18.8, 24.03], [11.156, -17.191, 24.03], [8.369, -15.582, 24.03], [16.73, -30.064, 24.03], [13.943, -28.454, 24.03], [11.156, -26.846, 24.03], [8.369, -25.236, 24.03]]}, "structure_relaxed_by_DFT": {"cell_angstrom": [[0.0, -12.872, 0.0], [11.148, -6.436, 0.0], [0.0, 0.0, 29.53]], "elements": ["Ti", "Ti", "Ti", "Ti", "Ti", "Ti", "Ti", "Ti", "Ti", "Si", "Si", "Si", "Si", "Si", "Si", "Si", "Si", "Si", "Ti", "Ti", "Ti", "Ti", "Ti", "Ti", "Ti", "Ti", "Ti", "Ti", "Ti", "Ti", "Ti", "Ti", "Ti", "Si", "Si", "Si", "Si", "Si", "Si", "Si", "Si", "Si", "Ti", "Ti", "Ti", "Ti", "Ti", "Ti", "Ti", "Ti", "Ti", "Ti", "Ti", "Ti", "Ti", "Ti", "Ti", "Si", "Si", "Si", "Si", "Si", "Si", "Si", "Si", "Si", "Ti", "Ti", "Ti", "Ti", "Ti", "Ti", "Ti", "Ti", "Ti", "Ti", "Ti", "Ti", "Ti", "Ti", "Ti", "Si", "Si", "Si", "Si", "Si", "Si", "Si", "Si", "Si", "Ti", "Ti", "Ti", "Ti", "Ti", "Ti", "Mg", "Mg", "Mg", "Mg", "Mg", "Mg", "Mg", "Mg", "Mg", "Mg", "Mg", "Mg", "Mg", "Mg", "Mg", "Mg", "Mg", "Mg", "Mg", "Mg", "Mg", "Mg", "Mg", "Mg", "Mg", "Mg", "Mg", "Mg", "Mg", "Mg", "Mg", "Mg", "Mg", "Mg", "Mg", "Mg", "Mg", "Mg", "Mg", "Mg", "Mg", "Mg", "Mg", "Mg", "Mg", "Mg", "Mg", "Mg", "Mg", "Mg", "Mg", "Mg", "Mg", "Mg", "Mg", "Mg", "Mg", "Mg", "Mg", "Mg", "Mg", "Mg", "Mg", "Mg"], "positions_angstrom": [[1.872, -12.871, 5.673], [9.304, -12.871, 5.673], [5.588, -6.435, 5.673], [2.779, -8.059, 5.672], [10.211, -8.059, 5.672], [6.495, -14.495, 5.672], [6.495, -11.248, 5.672], [2.78, -4.812, 5.672], [10.211, -17.684, 5.672], [4.559, -12.871, 5.5], [0.844, -6.435, 5.5], [8.275, -6.435, 5.5], [1.438, -10.383, 5.5], [8.869, -10.383, 5.5], [5.153, -3.947, 5.5], [5.153, -8.924, 5.503], [1.437, -2.487, 5.503], [8.869, -15.36, 5.503], [3.716, -10.727, 6.614], [0.0, -4.291, 6.614], [7.432, -17.163, 6.614], [0.002, -8.58, 6.614], [7.434, -8.58, 6.614], [3.718, -15.016, 6.614], [5.597, -12.871, 8.087], [1.881, -6.435, 8.087], [9.313, -6.435, 8.087], [0.918, -11.282, 8.088], [8.35, -11.282, 8.088], [4.634, -4.845, 8.088], [4.635, -8.026, 8.089], [0.919, -1.59, 8.089], [8.351, -14.462, 8.089], [2.946, -12.872, 8.052], [10.378, -12.872, 8.052], [6.662, -6.436, 8.052], [2.244, -8.986, 8.053], [9.676, -8.986, 8.053], [5.96, -15.422, 8.053], [5.96, -10.321, 8.052], [2.244, -3.885, 8.052], [9.676, -16.757, 8.052], [0.0, -8.581, 9.327], [7.432, -8.581, 9.327], [3.716, -2.145, 9.327], [3.716, -10.727, 9.327], [0.0, -4.291, 9.327], [7.432, -4.291, 9.327], [1.859, -12.873, 10.612], [9.276, -12.876, 10.578], [5.567, -6.435, 10.61], [2.787, -8.047, 10.614], [10.224, -8.032, 10.578], [6.508, -14.477, 10.61], [6.503, -11.264, 10.612], [2.797, -4.839, 10.577], [10.221, -17.707, 10.609], [4.505, -12.866, 10.619], [0.783, -6.446, 10.599], [8.211, -6.435, 10.595], [1.47, -10.342, 10.62], [8.891, -10.328, 10.6], [5.186, -3.895, 10.596], [5.173, -8.975, 10.621], [1.475, -2.537, 10.599], [8.898, -15.417, 10.596], [3.716, -10.728, 11.961], [11.148, -10.729, 11.882], [7.432, -4.293, 11.935], [0.004, -8.598, 11.927], [7.418, -8.579, 11.927], [3.727, -15.008, 11.927], [5.581, -12.882, 13.083], [1.858, -6.447, 13.035], [9.292, -6.429, 13.014], [0.92, -11.268, 13.085], [8.355, -11.262, 13.035], [4.654, -4.837, 13.015], [4.648, -8.039, 13.085], [0.937, -1.608, 13.035], [8.351, -14.488, 13.014], [2.937, -12.871, 13.226], [10.365, -12.883, 13.113], [6.664, -6.429, 13.194], [2.251, -8.984, 13.227], [9.675, -8.975, 13.112], [5.967, -15.433, 13.193], [5.961, -10.334, 13.224], [2.257, -3.895, 13.113], [9.665, -16.764, 13.193], [11.119, -15.005, 14.514], [7.461, -8.57, 14.513], [3.716, -2.181, 14.513], [3.717, -10.73, 14.615], [0.001, -4.295, 14.383], [7.431, -4.295, 14.584], [14.044, -27.18, 15.628], [11.68, -25.532, 16.51], [9.216, -23.1, 16.511], [16.584, -28.377, 16.665], [14.071, -24.303, 15.413], [12.554, -22.18, 16.509], [10.295, -20.725, 15.412], [16.627, -25.668, 15.6], [15.454, -19.49, 16.666], [12.798, -19.309, 15.624], [10.194, -17.83, 15.596], [17.774, -20.88, 15.596], [12.56, -29.388, 16.666], [9.166, -28.264, 16.981], [9.084, -25.785, 15.414], [17.755, -30.76, 15.621], [16.743, -26.314, 18.822], [13.954, -25.066, 18.602], [11.158, -23.614, 18.887], [8.1, -22.011, 18.92], [16.177, -22.992, 16.973], [14.07, -21.775, 18.917], [11.004, -20.47, 18.608], [8.108, -19.569, 16.98], [17.176, -20.669, 18.818], [13.646, -18.574, 18.831], [10.688, -17.43, 18.816], [7.433, -17.18, 18.819], [16.688, -30.409, 18.831], [14.274, -28.303, 18.831], [11.294, -27.065, 18.914], [8.506, -25.31, 18.606], [14.868, -26.839, 21.402], [12.082, -25.23, 21.402], [9.295, -23.621, 21.402], [17.655, -28.448, 21.402], [14.868, -23.621, 21.402], [12.082, -22.012, 21.402], [9.295, -20.403, 21.402], [17.655, -25.23, 21.402], [14.868, -20.403, 21.402], [12.082, -18.794, 21.402], [9.295, -17.185, 21.402], [17.655, -22.012, 21.402], [14.868, -30.057, 21.402], [12.082, -28.448, 21.402], [9.295, -26.839, 21.402], [17.655, -31.666, 21.402], [16.726, -26.839, 23.965], [13.939, -25.23, 23.965], [11.152, -23.621, 23.965], [8.366, -22.012, 23.965], [16.726, -23.621, 23.965], [13.939, -22.012, 23.965], [11.152, -20.403, 23.965], [8.366, -18.794, 23.965], [16.726, -20.403, 23.965], [13.939, -18.794, 23.965], [11.152, -17.185, 23.965], [8.366, -15.576, 23.965], [16.726, -30.057, 23.965], [13.939, -28.448, 23.965], [11.152, -26.839, 23.965], [8.366, -25.23, 23.965]]}, "work_of_adhesion_is_capped": "The calculated work to part is larger than the metal's own work of cohesion, so the work of adhesion is the latter. The work to part is the interface's, and a margin of under about 0.1 J/m² doesn't settle which would break first.", "notes_on_the_results": {"warnings": ["The first layer's atoms have moved sideways against one another by 1.1 Å in rms, so that layer has turned or rearranged under the rest of the film, and the results are for that structure. In PET-MAD this placing takes 1.80 J/m² to part, against a median of 1.65 for all 16.", "Relaxed from where they part, the two sides would give 2.27 J/m². The work to part is less, since a side lies lower when it's relaxed as it was first made.", "In every placing that PET-MAD tried, some atom left its layer, so this interface is not abrupt."]}, "run_times": ["search of a film's placings with PET-MAD (160 atoms): 323 s on 16 vCPUs (AMD EPYC).", "r²SCAN+rVV10 relaxation of a slab, 6 runs (64 to 160 atoms): 57 to 2,268 s each on 16 vCPUs (Intel Xeon)."]}